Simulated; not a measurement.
{"formula": "SrRhCu", "space_group": "Imma", "property": "Bader charges", "method": {"name": "r²SCAN, with Bader's analysis of the density", "program": "our DFT code", "known_error": "In our tests on over 100 crystals, our DFT code's and VASP's mean charges of an element differed by 0.01 e in the median, and by about 0.3 e at most, in perchlorates, where our DFT code's match a calculation with all the electrons."}, "notes": ["A Bader charge is not an oxidation state: in a salt it's usually smaller, and in an alloy it also counts how the atoms share the space.", "Our own script averages the atoms' charges, and gives any maximum of the density on a bond between two like atoms of a non-metal or metalloid to those atoms.", "Electrons between the atoms, as in an electride, count as an atom's unless the density has a maximum there."], "values": {"mean_charges_e": {"Sr": 1.25, "Rh": -0.94, "Cu": -0.31}, "mean_basin_volumes_Å3": {"Sr": 17.0, "Rh": 22.0, "Cu": 16.4}}, "structure": {"cell": {"a": 5.273, "b": 5.582, "c": 7.54}, "sites": [["Sr", "4e", 0, 0.25, 0.6274], ["Rh", "4a", 0, 0, 0], ["Cu", "4c", 0.25, 0.25, 0.25]], "relaxed_in": "r²SCAN", "starting_structure": "a calculated one from the Alexandria database"}, "ground_state": {"method": "r²SCAN", "program": "our DFT code", "energy_above_hull_meV_per_atom": 15, "magnetic_order": "none"}, "run_times": {"this_property": ["Our DFT code, r²SCAN single point with Bader charges (6 atoms, 800 k-points): 15 s on 4 vCPUs (AMD EPYC)."]}}